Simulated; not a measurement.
{"formula": "Si2Te3S", "space_group": "Cm", "property": "second-order optical susceptibility", "method": {"name": "r²SCAN perturbation theory to third order, for the electrons at low frequency with the ions held, on the structure from r²SCAN+rVV10", "program": "The DFT code, with our own scripts for the figures over directions", "known_error": "In our tests on CdTe, ZnGeP₂, GaAs and ZnO, whose gaps in r²SCAN are under 1.5 eV, the largest entries were 1.2, 1.2, 1.35 and 3.2 times those measured with infrared light (ZnO's by Zu et al., arXiv:2304.14532), and a smaller entry was far rougher."}, "notes": ["The response has local fields but no excitons, and keeps r²SCAN's own gap, which is about 0.9 eV on its k-mesh, though a mesh can miss the band edges.", "d is half of χ⁽²⁾, in Voigt's notation with x along a, y along b and z normal to both. Symmetry, and Kleinman's at low frequency, gives the entries that aren't listed, and all change sign in the inverted crystal.", "A powder's d is Kurtz and Perry's root mean square over orientations, which ignores phase matching. The largest d is a size, without its sign.", "The values leave out spin–orbit coupling.", "The remaining notes are on the crystal's structure and ground state.", "Without spin–orbit coupling, a narrow gap in r²SCAN+rVV10 of a compound of Sb, Te, Hg or Tl can be too wide as well as too narrow."], "caution": "The crystal's structure or ground state is in some doubt; see the notes after the results.", "structure": {"cell": {"a": 11.691, "b": 6.172, "c": 6.511, "beta": 122.79}, "sites": [["Si", "4b", 0, 0.2403, 0], ["Te", "2a", 0.1334, 0, 0.366], ["Te", "2a", 0.3617, 0, 0.0793], ["Te", "2a", 0.6264, 0, 0.8926], ["S", "2a", 0.894, 0, 0.717]], "relaxed_in": "r²SCAN+rVV10", "starting_structure": "a calculated one from the Open Quantum Materials Database"}, "values": {"powder_d_pm_per_V": 9.9, "largest_d_with_pump_and_harmonic_polarised_alike_pm_per_V": 15.9, "light_polarised_for_that_d": "along a", "d_pm_per_V": {"d11": -15.8, "d33": 6.89, "d32": 6.52, "d12": 5.66, "d13": -5.19, "d31": 0.24}, "refractive_indices_for_light_polarised": {"at θ = 0° from z and φ = 0° from x": 2.161, "along a": 2.491, "along b": 2.787}, "miller_ratio_pm_per_V": 0.07}, "ground_state": {"method": "r²SCAN+rVV10", "program": "dft", "energy_above_hull_meV_per_atom": 52, "magnetic_order": "none"}, "notes_on_the_results": {"notes": ["Miller's ratio is the powder's d over the cube of the mean linear susceptibility. The run bounds its own numerical error at 0.16 pm/V in an entry of d.", "The remaining notes are on the crystal's structure and ground state.", "In a separate calculation of its elastic constants at 0 K, a strain lowered the structure's energy, so it came out mechanically unstable. These values are for it undistorted."]}, "run_times": {"this_property": ["r²SCAN DFPT Raman tensors and χ⁽²⁾ with their ground state (6 atoms, 4×4×4 k-mesh, 7×7×7 k-mesh for the density and further k-points of its own for the field's response): 2.8 min on 16 vCPUs (AMD EPYC)."]}}